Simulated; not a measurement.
{"material": "amorphous Si₄₅Ba₃₀B₁₈La₇ oxide", "nominal_atomic_percent": {"B": 6.99, "Ba": 11.65, "La": 2.72, "O": 61.17, "Si": 17.48}, "how_its_cells_were_made": "The learned potential PET-MAD-S 1.6 cooled 6 melts of about 102 atoms (starting temperature 4000 to 4500 K) at 110 to 120 K/ps, with its pressure corrected to DFT's, to 45% of their starting temperature, and then to 300 K in a few ps. VASP, in r²SCAN+rVV10 without spin, then relaxed each glass's atoms and volume at 0 K. Springs kept the hot anions from pairing. So fast a quench leaves more disorder than a real glass has, and the composition may really crystallise or unmix.", "cell": "Number 5 of 6. One cell's values scatter about the glass's.", "atoms_in_the_cell": {"B": 7, "Ba": 12, "La": 3, "O": 63, "Si": 18}, "structure": {"method": "A learned potential's quench, last relaxed in r²SCAN+rVV10 by our DFT code.", "cubic_cell_side_angstrom": 11.52, "positions_angstrom": {"B": [[0.49, 6.32, 4.72], [2.85, 2.92, 5.63], [6.12, 6.34, 1.86], [7.75, 1.68, 5.16], [3.94, 0.2, 0.49], [7.2, 5.98, 4.02], [10.7, 4.45, 8.13]], "Ba": [[7.97, 9.99, 6.55], [5.65, 5.0, 6.82], [7.12, 10.9, 3.1], [0.04, 1.32, 6.25], [4.35, 0.24, 6.68], [2.08, 2.47, 9.27], [5.51, 2.95, 2.79], [9.38, 3.66, 3.18], [10.42, 8.51, 9.92], [4.47, 5.53, 10.82], [3.28, 5.64, 3.59], [8.87, 5.07, 10.56]], "La": [[1.35, 6.22, 7.9], [10.61, 0.69, 0.79], [6.71, 11.17, 10.89]], "O": [[7.87, 0.93, 1.0], [6.83, 8.63, 10.21], [5.19, 5.41, 1.92], [8.72, 2.51, 5.89], [5.63, 0.81, 9.03], [9.87, 6.66, 2.67], [9.52, 2.72, 0.16], [6.87, 6.11, 9.2], [5.95, 8.13, 7.79], [0.38, 7.94, 1.48], [7.27, 9.53, 0.99], [2.7, 2.26, 6.8], [0.09, 1.9, 2.86], [10.67, 5.69, 8.7], [0.37, 9.79, 4.15], [9.28, 1.09, 8.01], [1.66, 10.98, 6.81], [1.68, 2.85, 4.76], [0.99, 8.55, 8.15], [11.28, 1.28, 9.87], [4.07, 3.21, 0.33], [2.75, 0.94, 0.37], [0.07, 10.19, 0.15], [11.05, 10.7, 8.32], [1.62, 5.1, 10.14], [3.96, 3.53, 5.18], [1.48, 6.07, 5.55], [10.8, 6.84, 5.12], [6.24, 7.07, 0.67], [4.87, 3.44, 9.05], [6.7, 4.81, 4.37], [0.3, 3.89, 7.62], [2.09, 10.64, 9.33], [2.76, 2.46, 2.51], [5.55, 9.88, 5.06], [1.93, 10.04, 2.08], [0.67, 6.02, 3.34], [1.37, 3.21, 0.39], [9.46, 3.75, 8.13], [3.03, 9.41, 4.34], [9.93, 10.85, 2.58], [8.26, 6.52, 4.8], [7.04, 2.41, 10.53], [7.49, 3.67, 1.33], [11.34, 5.41, 0.81], [9.85, 11.17, 5.23], [3.99, 8.77, 9.39], [3.77, 6.55, 8.04], [4.07, 10.64, 11.12], [7.11, 2.78, 7.97], [6.99, 6.72, 2.87], [6.95, 0.82, 5.81], [8.79, 7.44, 0.02], [4.65, 7.28, 4.96], [9.36, 8.87, 4.21], [2.03, 0.37, 3.96], [5.01, 0.47, 1.23], [2.21, 8.76, 11.3], [7.75, 1.88, 3.82], [3.77, 9.0, 6.78], [2.38, 5.63, 1.12], [8.5, 8.15, 8.25], [9.16, 11.12, 10.18]], "Si": [[7.95, 2.44, 0.42], [10.32, 10.26, 4.0], [10.2, 0.33, 9.19], [1.12, 9.27, 0.9], [7.12, 7.65, 8.87], [6.04, 2.38, 9.19], [9.54, 7.27, 4.17], [1.11, 10.16, 8.04], [4.34, 8.81, 5.19], [11.37, 6.53, 2.01], [7.38, 8.15, 0.2], [4.32, 8.05, 7.97], [3.03, 9.71, 10.27], [1.85, 10.27, 3.69], [1.34, 4.89, 0.2], [8.63, 2.51, 7.53], [1.57, 1.88, 3.45], [2.79, 2.52, 0.88]]}}, "density": {"method": "The volume that VASP's r²SCAN+rVV10 gave after the learned potential's quench.", "known_error": "It was 4% from the measured density (root mean square) in 45 oxide glasses and dense films.", "g_per_cm3": 3.97}, "thermal_conductivity": {"method": "Calculated by the harmonic theory of Allen and Feldman, in r²SCAN+rVV10 without spin, by our plane-wave PAW DFT code. That relaxed the cell's atoms again at its volume, to 0.003 eV/Å, and found its force constants by perturbation theory, at 500 eV and Γ. They were interpolated to 4×4×4 wavevectors, with the long-ranged forces of the Born charges. A mode's diffusivity sums its couplings to the others by the heat flux, and we gave that sum's delta function a Gaussian's standard deviation of 1.2 meV, which is four spacings of the lower half of the modes. The modes have Bose–Einstein statistics, and the structure is frozen at every temperature. Anharmonicity, the long free paths of sound waves, any electrons' heat and a film's interfaces are left out.", "known_error": "It usually reads low, and it failed its check on films. For about 55 bulk oxide glasses at room temperature, it gave a median 0.8 of the measured value, and 0.65 to 1.1 for eight in ten. About a quarter of those were measured as diffusivities, which we multiplied by our own heat capacities. For 19 oxide and nitride films the median was 0.8 too, but that range was 0.5 to 1.6, and it predicted the changes between one laboratory's films no better than assuming none. In–Zn and In–Ga–Zn oxides read 0.45 to 0.75, and no oxide of Hf or Zr could be checked. Other temperatures are nearly unchecked, and the cold values can be much lower still, as Si₃N₄'s was at 100 K.", "at_300_k_w_per_m_k": 0.486, "along_x_y_and_z_at_300_k_w_per_m_k": [0.488, 0.462, 0.507], "by_temperature_w_per_m_k": {"100 K": 0.305, "150 K": 0.379, "200 K": 0.427, "250 K": 0.461, "300 K": 0.486, "400 K": 0.52, "500 K": 0.542, "600 K": 0.556}}, "dielectric_response": {"method": "Perturbation theory in r²SCAN+rVV10 by our DFT code, on a shifted 2×2×2 mesh, with the ions' part from the harmonic modes at Γ. One soft mode can dominate that part in a cell.", "known_error": "These weren't themselves checked against measurements. In 356 oxide cells both constants were a median 2% above those of a method in VASP, whose static constant erred by about 25% against measured oxides. That one was 1.6 to 1.8 times too high for five of nine films with much La or Zr, and only 0.4 to 0.6 of the four highest measured constants, those of Nb₂O₅, SrTa₂O₆, LaLuO₃ and a bismuth borate.", "electronic_dielectric_constant": 2.79, "static_dielectric_constant": 9.55, "mean_born_charges_e": {"B": 2.09, "Ba": 2.66, "La": 3.91, "O": -1.83, "Si": 3.18}}, "run_times": ["r²SCAN+rVV10 relaxation, perturbation theory with a field and Allen–Feldman sums in our DFT code (103 atoms): 554 s on 16 vCPUs (AMD EPYC)."]}